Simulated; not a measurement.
{"formula": "Ti6PdSn2", "space_group": "P-62m", "property": "a calculation that gave no result", "of": {"calculation": "small strains"}, "method": {"name": "small strains, for the crystal as relaxed in r²SCAN", "program": "The DFT code for the ground state"}, "notes": ["The remaining notes are on the crystal's structure and ground state.", "r²SCAN can give a metal moments that are too large, or that the real one lacks, and can choose the wrong order."], "caution": "The crystal's structure or ground state is in some doubt; see the notes after the results.", "structure": {"cell": {"a": 7.559, "c": 3.315}, "sites": [["Ti", "3f", 0.3918, 0, 0], ["Ti", "3g", 0.7427, 0, 0.5], ["Pd", "1a", 0, 0, 0], ["Sn", "2d", "1/3", "2/3", 0.5]], "relaxed_in": "r²SCAN", "starting_structure": "a calculated one from the Alexandria database"}, "ground_state": {"method": "r²SCAN", "program": "dft", "energy_above_hull_meV_per_atom": 63, "magnetic_order": "antiferromagnetic"}, "notes_on_the_results": {"notes": ["A strained cell's electrons did not reach self-consistency.", "The remaining notes are on the crystal's structure and ground state.", "In its magnetic order, a distortion strains the crystal by up to 0.2%, which is averaged out in the structure that is given."]}, "run_times": {"this_calculation": ["r²SCAN relaxation in a fixed cell for the elastic constants, 6 runs (18 atoms, 640 k-points, spin-polarised): from 2.5 min (3 steps) to 6.4 min (6 steps) on 16 vCPUs (Intel Xeon), summing to 28 min.", "r²SCAN relaxation in a fixed cell for the elastic constants, 6 runs (18 atoms, 640 k-points, spin-polarised): from 20 min (7 steps) to 33 min (6 steps) on 16 vCPUs (Intel Xeon), summing to 2.8 h.", "r²SCAN relaxation in a fixed cell for the elastic constants, with its SCF unconverged, 4 runs (18 atoms, 640 k-points, spin-polarised, 1 step): 37 to 71 min each on 16 vCPUs (Intel Xeon), summing to 3.5 h.", "Together these used 109 vCPU-hours."]}}